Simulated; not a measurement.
{"formula": "SrAlSiH", "space_group": "P3m1", "property": "dielectric response", "method": {"name": "r²SCAN perturbation theory, at 0 K", "program": "dft", "known_error": "In our tests against measurements, in r²SCAN, electronic permittivities of main-group and closed-shell compounds were typically 4% too high (65 crystals), and static ones under 20 were 4% off (85, mostly measured at room temperature)."}, "notes": ["In our tests on crystals that have gaps under 1.5 eV and no Pb or Bi, the electronic permittivity was up to 40% off.", "The indices and the reflectance, at normal incidence, hold well below the gap and above the vibrations, and the polarisability is by Clausius and Mossotti's relation. A single permittivity is a mean over directions, and the single index and the reflectance follow from the mean electronic permittivity. The principal indices are listed lowest first, and the birefringence is their spread.", "Tensors have x along a and y in the plane of a and b, and a Born tensor is that of the atom at its site's listed position, with a row for each direction of the field.", "The listed frequencies are harmonic, at Γ and transverse, with each degenerate set given once. Stability away from Γ wasn't calculated.", "The static permittivity is for a cell that keeps its shape, so it leaves out any part from a piezoelectric strain."], "caution": "Some of these results are doubtful; see the notes after them.", "structure": {"cell": {"a": 4.217, "c": 4.973}, "sites": [["Sr", "1a", 0, 0, 0], ["Al", "1b", "1/3", "2/3", 0.459], ["Si", "1c", "2/3", "1/3", 0.5534], ["H", "1b", "1/3", "2/3", 0.1099]], "relaxed_in": "r²SCAN", "starting_structure": "a calculated one from the Materials Project"}, "values": {"static_permittivity": 17.4, "electronic_permittivity": 11.3, "ionic_permittivity": 6.06, "refractive_index": 3.36, "principal_refractive_indices": [3.118, 3.475, 3.475], "birefringence": 0.357, "reflectance_below_the_gap": 0.293, "electronic_polarisability_Å3_per_formula_unit": 14.2, "static_permittivity_tensor": [[17.2, 0, 0], [0, 17.2, 0], [0, 0, 17.6]], "electronic_permittivity_tensor": [[12.1, 0, 0], [0, 12.1, 0], [0, 0, 9.72]], "born_charges_e": [{"site": "Sr", "mean": 2.24, "tensor": [[2.06, 0, 0], [0, 2.06, 0], [0, 0, 2.58]]}, {"site": "Al", "mean": 1.85, "tensor": [[2.15, 0, 0], [0, 2.15, 0], [0, 0, 1.23]]}, {"site": "Si", "mean": -2.63, "tensor": [[-2.88, 0, 0], [0, -2.88, 0], [0, 0, -2.15]]}, {"site": "H", "mean": -1.45, "tensor": [[-1.33, 0, 0], [0, -1.33, 0], [0, 0, -1.67]]}], "infrared_active_frequencies_cm-1": [152, 162, 257, 419, 844, 1286], "permittivity_that_each_adds": [1.2, 2.16, 0.1, 1.2, 1.03, 0.36], "other_optical_frequencies_cm-1": [], "highest_polar_longitudinal_frequency_cm-1": 1356}, "ground_state": {"method": "r²SCAN", "program": "dft", "energy_above_hull_meV_per_atom": 0, "magnetic_order": "none"}, "notes_on_the_results": {"notes": ["The k-mesh may be coarse for the vibrations. It wasn't refined further, since a small error in their forces would change the static permittivity by under 4%.", "The least direct gap is only 1.49 eV in r²SCAN, whose gaps are usually too narrow, so the electronic permittivity and the figures that grow with it may be too large. In our tests r²SCAN's ε∞ was 7% above measurement in GaAs, but 29% in Cu₂O, whose band edge has d states.", "Of the 6.06 that the ions add to the mean permittivity, 2.16 comes from the vibration at 162 cm⁻¹ (kinetic energy 54% Si and 36% Sr), 1.20 from that at 152 cm⁻¹ (39% Sr, 32% Si and 29% Al) and 1.20 from that at 419 cm⁻¹ (52% Al and 48% Si). The polar vibrations' mean frequency, weighted by what each adds and taken over inverse squares, is 205 cm⁻¹.", "The lowest optical vibration's kinetic energy is 39% Sr, 32% Si and 29% Al, and the highest one's 98% H.", "The remaining notes are on the crystal's structure and ground state.", "At its size, the gap in r²SCAN is typically 20 to 40% too narrow, by our tests, and can be under half the real one."]}, "run_times": {"this_property": ["r²SCAN DFPT Γ-point phonons, permittivity and Born charges with their ground state (4 atoms, 448 k-points, further k-points of its own for the field's response): 16 s on 16 vCPUs (AMD EPYC)."]}}